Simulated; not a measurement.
{"formula": "CsK2Mn(PO4)2", "space_group": "C2/m", "property": "orbital make-up of the electronic states", "method": {"name": "r²SCAN+U (U = 1.7 eV on Mn), with Löwdin's projections of the states", "program": "our DFT code", "known_error": "In our tests on eleven compounds of Cr to Ni, VASP's U, which acts on other orbitals than our DFT code's, gave the d states 1 to 9 points more of the valence edge, in one made the lowest empty state another band's, and moved the d states' centre up by up to 0.4 eV and the anion's p down by up to 0.6 in the five where those were compared, while another choice of orbitals often changes a share by 10 to 60% of itself."}, "notes": ["Our DFT code projects the states on free atoms' orbitals, made orthogonal by Löwdin's method, and our own script averages over energy, so counts and shares are approximate.", "A shell's centre is the mean energy of the middle 80% of its filled states, over all its element's atoms, and its marks are the means around their 10% and 90% points. Its count includes its share of the bonds, so a formally empty shell has one too.", "What a shell has below the lowest energy that is counted, as in the 2s bands of N, O and F, is left out, so its count can be short.", "Energies are from the valence-band top, and states are counted down to −12 eV, or −17 for Cs 5p and K 3p. A shell may have gaps between its marks, so its centre is a mean and needn't be a level. Weight in a distant band can pull a mark far out, and the centre too.", "The U lowers the filled states of the shell that it acts on and raises the empty ones, so these figures depend on its size.", "The shares of the highest filled and the lowest empty state are means over any states that are degenerate with them. Those within 0.3 eV can differ, since a flatter band nearby can outweigh that state.", "The rest of the states lies in shells that aren't named, such as most elements' outer s, or in no orbital, as between the atoms. Most metals' empty p shells aren't projected on, so their neighbours' counts and shares take in part of that weight.", "The empty d shell of Cs isn't projected on, so the other atoms' shares take in part of that weight.", "These states are calculated without spin–orbit coupling, which would split Cs 5p.", "The remaining notes are on the crystal's structure and ground state.", "In our tests on oxides, the gap in r²SCAN with a U missed measured ones by 0.5 eV on average, and was about as often too wide as too narrow.", "r²SCAN+U can choose the wrong magnetic order, or give one to a crystal that really has none."], "caution": "The crystal's structure or ground state is in some doubt; see the notes after the results.", "values": {"filled_shells": {"Cs 5p": {"electrons_per_atom": 5.9, "centre_eV": -6.3, "lower_mark_eV": -6.5, "upper_mark_eV": -4.9}, "K 3p": {"electrons_per_atom": 6.0, "centre_eV": -11.65, "lower_mark_eV": -11.7, "upper_mark_eV": -11.6}, "Mn 3d": {"electrons_per_atom": 4.9, "centre_eV": -3.2, "lower_mark_eV": -5.9, "upper_mark_eV": -0.6}, "P 3p": {"electrons_per_atom": 1.1, "centre_eV": -4.73, "lower_mark_eV": -6.5, "upper_mark_eV": -2.1}, "O 2p": {"electrons_per_atom": 5.1, "centre_eV": -2.54, "lower_mark_eV": -6.2, "upper_mark_eV": -0.3}}, "shares_within_0.3_eV_of_the_valence_band_top_percent": {"O 2p": 92, "Mn 3d": 5, "the rest": 2}, "shares_within_0.3_eV_of_the_conduction_band_bottom_percent": {"Mn 3d": 55, "O 2p": 35, "P 3p": 1, "the rest": 9}, "shares_of_the_highest_filled_state_percent": {"O 2p": 78, "Mn 3d": 18, "the rest": 4}, "shares_of_the_lowest_empty_state_percent": {"Mn 3d": 56, "O 2p": 34, "P 3p": 1, "the rest": 9}}, "structure": {"cell": {"a": 9.59, "b": 5.258, "c": 7.948, "beta": 91.5}, "sites": [["Cs", "2a", 0, 0, 0], ["K", "4i", 0.3124, 0, 0.752], ["Mn", "2c", 0, 0, 0.5], ["P", "4i", 0.3532, 0, 0.2995], ["O", "4i", 0.2212, 0, 0.4012], ["O", "4i", 0.3233, 0, 0.1106], ["O", "8j", 0.0552, 0.2589, 0.6617]], "relaxed_in": "r²SCAN+U (U = 1.7 eV on Mn)", "starting_structure": "a calculated one from the Open Quantum Materials Database"}, "ground_state": {"method": "r²SCAN+U", "program": "our DFT code", "energy_above_hull_meV_per_atom": 0, "magnetic_order": "antiferromagnetic"}, "notes_on_the_results": {"notes": ["The highest energy at which Cs 5p holds most of the states is −6.13 eV, with no empty range between that and the next filled states. The highest energy at which K 3p holds most of the states is −11.53 eV, and the next band begins 2.90 eV above that.", "The remaining notes are on the crystal's structure and ground state.", "The electrons with a U may settle in several states, and this is the lowest that a search found in this cell."]}, "run_times": {"this_property": ["Our DFT code, r²SCAN+U single point with density of states (28 atoms, 60 k-points, 539-point k-mesh for the density of states, spin-polarised): 85 s on 16 vCPUs (AMD EPYC)."]}}